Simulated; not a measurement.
{"formula": "Nd3TaO7", "space_group": "Cmcm", "property": "electric field gradients and quadrupole couplings", "method": {"name": "r²SCAN", "program": "our DFT code", "known_error": "In our tests on 74 crystals, 83 quadrupole couplings of various elements lay typically 10% from the measured ones, and within 25% four times in five, though small ones can be far off."}, "notes": ["The gradients are for atoms at rest. Vzz is the tensor's principal value of largest size. A coupling is the size of eQVzz/h, for the isotope's tabulated quadrupole moment Q (Stone, IAEA, INDC(NDS)-0833, 2021). A site's number counts its element's sites in the structure's order.", "Spin–orbit coupling is left out, which can move the gradients at and beside Ta. In our tests it moved some heavy elements' by next to nothing, and Bi's in Bi₂Se₃ by over half.", "Any hyperfine field from the 4f moments of Nd is left out.", "The remaining notes are on the crystal's structure and ground state.", "Nd is calculated as trivalent, with its 4f electrons held in the core, so their moment and levels are left out. Its PAW file is pslibrary's, regenerated with an added f projector that was set by agreement with VASP.", "The gap in r²SCAN is usually too narrow, but the 4f levels that are left out, above all Pr's and Tb's, can really lie inside a wide gap, and make the real one narrower still.", "The ground state's values with spin–orbit coupling are our DFT code's without it, plus the changes that VASP finds in r²SCAN, since our DFT code can't add it with our PAW files that hold 4f electrons in the core."], "caution": "Some of these results are doubtful; see the notes after them.", "values": {"sites": {"Nd1": {"Vzz_1e21_V_per_m2": null}, "Nd2": {"Vzz_1e21_V_per_m2": null}, "Ta": {"Vzz_1e21_V_per_m2": 12.9, "asymmetry": 0.78, "isotope": "181Ta", "quadrupole_coupling_size_MHz": 988, "highest_NQR_line_MHz": 198}, "O1": {"Vzz_1e21_V_per_m2": -2.25, "asymmetry": 0.23, "Vzz_axis": "along b", "isotope": "17O", "quadrupole_coupling_size_MHz": 1.39, "highest_NQR_line_MHz": 0.413}, "O2": {"Vzz_1e21_V_per_m2": -1.42, "asymmetry": 0.87, "Vzz_axis": "at 42° to its shortest bond (to Nd)", "isotope": "17O", "quadrupole_coupling_size_MHz": 0.882, "highest_NQR_line_MHz": 0.238}, "O3": {"Vzz_1e21_V_per_m2": 1.28, "asymmetry": 0.86, "Vzz_axis": "at 71° to its shortest bond (to Ta)", "isotope": "17O", "quadrupole_coupling_size_MHz": 0.793, "highest_NQR_line_MHz": 0.215}}}, "structure": {"cell": {"a": 10.979, "b": 7.499, "c": 7.671}, "sites": [["Nd", "4a", 0, 0, 0], ["Nd", "8g", 0.2262, 0.2969, 0.25], ["Ta", "4b", 0, 0.5, 0], ["O", "4c", 0, 0.4307, 0.25], ["O", "8g", 0.131, 0.0235, 0.25], ["O", "16h", 0.1259, 0.3133, 0.5351]], "relaxed_in": "r²SCAN", "starting_structure": "a calculated one from the Materials Project"}, "ground_state": {"method": "r²SCAN", "program": "our DFT code", "energy_above_hull_meV_per_atom": 7, "magnetic_order_without_4f_moments": "none"}, "notes_on_the_results": {"notes": ["In 10²¹ V/m², Vzz comes out as +23.1 (asymmetry 0.95) at Nd1 and +20.5 (asymmetry 0.91) at Nd2. That isn't given as a value, since the 4f electrons are frozen as a round shell, which leaves out their own gradient.", "By Löwdin's projections, O1's p orbital along the axis of Vzz holds 1.71 electrons, and the two across it 1.64 each on average; O2's p orbital along the axis of Vzz holds 1.68 electrons, and the two across it 1.66 each on average; O3's p orbital along the axis of Vzz holds 1.66 electrons, and the two across it 1.67 each on average. These counts move charge from anions to cations, so they compare only between sites with like neighbours, and to about 0.03 electron. In our tests an imbalance of under 0.2 electron followed the gradient poorly.", "Where the asymmetry is near 1, Vzz's sign and axis say little.", "The remaining notes are on the crystal's structure and ground state.", "The crystal lies 7 meV per atom above another structure of this formula, in space group Pnma."]}, "run_times": {"this_property": ["Our DFT code, r²SCAN single point with electric field gradients (22 atoms, 128 k-points): 29 s on 4 vCPUs (AMD EPYC).", "Our DFT code, r²SCAN single point (22 atoms, 128 k-points): 48 s on 4 vCPUs (AMD EPYC).", "Together these used 5.1 vCPU-minutes."]}}